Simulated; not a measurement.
{"formula": "MgCdTeSe", "space_group": "R3m", "property": "point defect", "of": {"defect": "Co on Mg's site"}, "method": {"name": "HSE06 supercell at one k-point, with the atoms held where r²SCAN+rVV10 left them after a search in PBEsol, and corrected for its size", "program": "VASP 6.6.1, with our DFT code for the band gap and the permittivities, and pydefect 0.10.1 for the correction", "known_error": "Twelve levels of V to Ni in five semiconductors, none an oxide or halide, lay 0.2 eV too near the valence band on average and up to 0.75."}, "notes": ["Charges from +3 to −3 were calculated, in a supercell of 48 atoms whose images lie 11.7 Å apart. There, at one mean-value k-point, away from Γ, VASP relaxed 38 defect structures with PBEsol, and then, with r²SCAN+rVV10, the best at each charge that the defect held. A relaxation stops, often at its first step in the second functional, once it is predicted to gain under 4 meV more in the first or 8 meV in the second, and that gain is counted. One that runs out of steps may have up to 50 meV left. The size correction (after Kumagai and Oba) uses a static permittivity of 8.5.", "Where Co has a partly filled d or f shell, its levels are less sure, since its structures and spins come from semilocal functionals, and a hybrid too can misplace such a shell.", "Only the nearest neighbours are listed, so longer bonds may be left out.", "The remaining notes are on the crystal's structure and ground state.", "The gap in r²SCAN+rVV10 is typically 20 to 30% too narrow, by our tests.", "With spin–orbit coupling a gap in r²SCAN+rVV10 is usually too narrow, so it needn't be nearer the real one than the gap without."], "values": {"host_band_gap_eV": 1.83, "stable_charges": [0, -1], "transition_levels": [{"charges": "0/-1", "above_valence_band_eV": 1.69, "below_conduction_band_eV": 0.14}]}, "structure": {"cell": {"a": 4.409, "c": 21.656}, "sites": [["Mg", "3a", 0, 0, 0], ["Cd", "3a", 0, 0, 0.4864], ["Te", "3a", 0, 0, 0.8709], ["Se", "3a", 0, 0, 0.364]], "relaxed_in": "r²SCAN+rVV10", "starting_structure": "a calculated one from the Alexandria database"}, "ground_state": {"method": "r²SCAN+rVV10", "program": "our DFT code", "energy_above_hull_meV_per_atom": 72, "magnetic_order": "none"}, "notes_on_the_results": {"notes": ["VASP then ran HSE06 on four of the defect's structures and on the perfect cell, with the atoms held. Those are the states that were stable in r²SCAN or might become so, with any other spin that lay lowest in PBEsol but that neither of the two could hold, and the hybrid hasn't tested any other charge. The valence-band top is the perfect cell's highest level, moved by r²SCAN's step from its k-point to the true top, and the gap of 1.8 eV is HSE06's by our DFT code. These values leave out spin–orbit coupling, which narrows the ground state's gap by 0.26 eV.", "As the Fermi level rises through the gap, the defect's charge goes from 0 to −1. (0/−1) lies 1.69 eV above the valence-band top and 0.14 eV below the conduction-band bottom. No positive state was found to be stable in the gap.", "Counting from the valence-band top, the study from r²SCAN+rVV10's energies, in the same gap, has (0/−1) at 1.45 eV.", "At a charge of 0, with three unpaired electrons and 94% of the atoms' spin on one Co, it has 3 Se at 2.49 Å and 1 Te at 2.62 Å, where Mg had 3 Se at 2.63 Å and 1 Te at 2.80 Å. At a charge of −1, with two unpaired electrons and 99% of the atoms' spin on one Co, it has 3 Se at 2.49 to 2.53 Å and 1 Te at 2.62 Å, where Mg had 3 Se at 2.63 Å and 1 Te at 2.80 Å.", "In HSE06 some of the charge is in a band at a charge of +3 and −3, so those are left out."]}, "run_times": {"this_property": ["Our DFT code, r²SCAN single point, 2 runs (4 atoms): 7 s (108 k-points) and 10 s (338 k-points) on 4 vCPUs (AMD EPYC).", "Our DFT code, r²SCAN single point with band energies, 2 runs (4 atoms, 108 k-points): 6 s (bands at 3 k-points) and 11 s (bands at 68 k-points) on 4 vCPUs (AMD EPYC).", "Our DFT code, HSE06 single point (4 atoms, 108 k-points): 18 s on 16 vCPUs (AMD EPYC).", "Our DFT code, r²SCAN single point with band energies (4 atoms, 196 k-points, bands at 4 k-points): 11 s on 4 vCPUs (Intel Xeon Platinum 8124M).", "Our DFT code, r²SCAN DFPT Γ-point phonons, permittivity and Born charges with their ground state (4 atoms, 108 k-points, 256-point k-mesh for the density and further k-points of its own for the field's response): 78 s on 4 vCPUs (Intel Xeon 6975P-C).", "pydefect, finite-size charge corrections, 47 runs: 2 to 4 s each on 4 vCPUs, summing to 1.9 min.", "Its runs, timed or not, include those on the perfect crystal, and the semilocal search for the defect's structures."]}}